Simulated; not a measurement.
{"formula": "Ti2CrRu", "space_group": "P4/mmm", "property": "Bader charges", "method": {"name": "r²SCAN, with Bader's analysis of the density", "program": "our DFT code", "known_error": "In our tests on over 100 crystals, our DFT code's and VASP's mean charges of an element differed by 0.01 e in the median, and by about 0.3 e at most, in perchlorates, where our DFT code's match a calculation with all the electrons."}, "notes": ["A Bader charge is not an oxidation state: in a salt it's usually smaller, and in an alloy it also counts how the atoms share the space.", "Our own script averages the atoms' charges, and gives any maximum of the density on a bond between two like atoms of a non-metal or metalloid to those atoms.", "Electrons between the atoms, as in an electride, count as an atom's unless the density has a maximum there.", "The remaining notes are on the crystal's structure and ground state.", "r²SCAN puts the magnetic metals Cr, Fe and Co too low in energy beside many of their compounds, so one that has been made can seem unstable, most of all where that element is among its competing phases.", "r²SCAN can give a metal moments that are too large, or that the real one lacks, and can choose the wrong order."], "values": {"mean_charges_e": {"Ti": 1.22, "Cr": -0.53, "Ru": -1.91}, "mean_basin_volumes_Å3": {"Ti": 10.2, "Cr": 15.8, "Ru": 21.9}}, "structure": {"cell": {"a": 4.35, "c": 3.068}, "sites": [["Ti", "2e", 0, 0.5, 0.5], ["Cr", "1a", 0, 0, 0], ["Ru", "1c", 0.5, 0.5, 0]], "relaxed_in": "r²SCAN", "starting_structure": "a calculated one from the Alexandria database"}, "ground_state": {"method": "r²SCAN", "program": "our DFT code", "energy_above_hull_meV_per_atom": 50, "magnetic_order": "ferromagnetic"}, "run_times": {"this_property": ["Our DFT code, r²SCAN single point with Bader charges (4 atoms, 4,096 k-points, spin-polarised): 1.7 min on 4 vCPUs (Intel Xeon)."]}}